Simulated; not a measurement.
{"formula": "CaMnIrSi2", "space_group": "I-4m2", "property": "orbital make-up of the electronic states", "method": {"name": "r²SCAN, with Löwdin's projections of the states", "program": "our DFT code", "known_error": "In our tests on 61 crystals, our DFT code and VASP agreed within 0.05 eV on a centre and 1 point on a share nine times in ten, but another choice of orbitals often changes a share by 10 to 60% of itself, and typically moves a centre by 0.1 eV, or by 0.3 for an early metal's d and 0.7 for a metal's p."}, "notes": ["Our DFT code projects the states on free atoms' orbitals, made orthogonal by Löwdin's method, and our own script averages over energy, so counts and shares are approximate.", "A shell's centre is the mean energy of the middle 80% of its filled states, over all its element's atoms, and its marks are the means around their 10% and 90% points. Its count includes its share of the bonds, so a formally empty shell has one too.", "Energies are from the Fermi level, and states are counted down to −12 eV, or −17 for Si 3p. A shell may have gaps between its marks, so its centre is a mean and needn't be a level. Weight in a distant band can pull a mark far out, and the centre too.", "Densities of states are of both spins, and are converged to about 5%, except beside narrow peaks and in dips. Those at the Fermi level are averaged over about 0.1 eV, so beside a steep edge they take in its tail.", "The rest of the states lies in shells that aren't named, such as most elements' outer s, or in no orbital, as between the atoms. Most metals' empty p shells aren't projected on, so their neighbours' counts and shares take in part of that weight.", "The empty d shell of Ca is projected on for the shares, and not for the counts.", "The d shell of Ca is wide enough to take in part of the neighbours' states, so its weight at the Fermi level can be too high.", "These states are calculated without spin–orbit coupling, which would split Ir 5d.", "The remaining notes are on the crystal's structure and ground state.", "r²SCAN can give a metal moments that are too large, or that the real one lacks, and can choose the wrong order."], "values": {"filled_shells": {"Mn 3d": {"electrons_per_atom": 5.8, "centre_eV": -2.81, "lower_mark_eV": -4.8, "upper_mark_eV": -1.0}, "Ir 5d": {"electrons_per_atom": 8.2, "centre_eV": -3.56, "lower_mark_eV": -5.7, "upper_mark_eV": -1.4}, "Si 3p": {"electrons_per_atom": 3.2, "centre_eV": -3.69, "lower_mark_eV": -6.5, "upper_mark_eV": -1.1}}, "states_at_the_fermi_level_per_eV_per_atom": 0.28, "mean_states_per_eV_per_atom_in_ranges_from_the_fermi_level": {"−1.5 to 0 eV": 0.47, "−0.3 to 0 eV": 0.31, "0 to 0.3 eV": 0.27, "0 to 1.5 eV": 0.58}, "shares_at_the_fermi_level_percent": {"Mn 3d": 26, "Si 3p": 24, "Ir 5d": 20, "Ca 3d": 15, "the rest": 15}, "states_at_the_fermi_level_per_eV_per_atom_of_its_element": {"Ca 3d": 0.21, "Mn 3d": 0.36, "Ir 5d": 0.28, "Si 3p": 0.16}}, "structure": {"cell": {"a": 3.988, "c": 10.387}, "sites": [["Ca", "2a", 0, 0, 0], ["Mn", "2c", 0, 0.5, 0.25], ["Ir", "2d", 0, 0.5, 0.75], ["Si", "4e", 0, 0, 0.3803]], "relaxed_in": "r²SCAN", "starting_structure": "a calculated one from the Alexandria database"}, "ground_state": {"method": "r²SCAN", "program": "our DFT code", "energy_above_hull_meV_per_atom": 0, "magnetic_order": "ferromagnetic"}, "notes_on_the_results": {"notes": ["Within 1.5 eV of the Fermi level the density of states, per eV and atom and averaged over about 0.1 eV, is highest (0.83) at +0.65 eV. Within 1.5 eV of the Fermi level it is lowest (0.26) at +0.10 eV."]}, "run_times": {"this_property": ["Our DFT code, r²SCAN single point with density of states, 2 runs (5 atoms, 10×10×10 k-mesh, 18×18×18 k-mesh for the density of states, spin-polarised): 33 to 43 s each on 16 vCPUs (AMD EPYC).", "Of these, the runs added for the analysis of the shells (methods run: r²SCAN) used 8.8 vCPU-minutes.", "Of these, the runs added for the analysis of the Fermi level (methods run: r²SCAN) used 11 vCPU-minutes.", "A calculation may also rest on runs that weren't added for it."]}}